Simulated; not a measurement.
{"formula": "VWSe2S2", "space_group": "P-6m2", "property": "dielectric response", "method": {"name": "r²SCAN+U+rVV10 (U = 1 eV on V and 3 eV on W) finite displacements for the vibrations and the Born charges, by forces and Berry phases, and HSE06 perturbation theory for the electronic permittivity, at 0 K, in its magnetic order", "program": "dft", "known_error": "In our tests of this method on magnetic insulators in which HSE06 gave a value, most of them with a U, the electronic permittivity was typically 5% from the measured one (12 crystals, whose mean errors reached 10%), and the static one typically 7% (15, many measured at room temperature, whose mean errors reached 21%), but no tested crystal was made of layers or chains."}, "notes": ["Perturbation theory here doesn't take r²SCAN with spin, so the electronic permittivity is HSE06's, on the same structure.", "The indices and the reflectance, at normal incidence, hold well below the gap and above the vibrations, and the polarisability is by Clausius and Mossotti's relation. A single permittivity is a mean over directions, and the single index and the reflectance follow from the mean electronic permittivity. The principal indices are listed lowest first, and the birefringence is their spread.", "Tensors have x along a and y in the plane of a and b, and a Born tensor is that of the atom at its site's listed position, with a row for each direction of the field.", "The listed frequencies are harmonic, at Γ and transverse, with each degenerate set given once. Stability away from Γ wasn't calculated.", "The static permittivity is for a cell that keeps its shape, so it leaves out any part from a piezoelectric strain.", "The values leave out spin–orbit coupling.", "The remaining notes are on the crystal's structure and ground state.", "r²SCAN+rVV10 can choose the wrong magnetic order, or give one to a crystal that really has none."], "caution": "Some of these results are doubtful; see the notes after them.", "values": {"static_permittivity": 13.2, "electronic_permittivity": 13.1, "ionic_permittivity": 0.02, "refractive_index": 3.63, "principal_refractive_indices": [2.416, 4.098, 4.098], "birefringence": 1.682, "reflectance_below_the_gap": 0.322, "electronic_polarisability_Å3_per_formula_unit": 22.2, "static_permittivity_tensor": [[16.8, 0, 0], [0, 16.8, 0], [0, 0, 5.85]], "electronic_permittivity_tensor": [[16.8, 0, 0], [0, 16.8, 0], [0, 0, 5.84]], "born_charges_e": [{"site": "V", "mean": 0.24, "tensor": [[0.28, 0, 0], [0, 0.28, 0], [0, 0, 0.17]]}, {"site": "W", "mean": -0.44, "tensor": [[-0.47, 0, 0], [0, -0.47, 0], [0, 0, -0.4]]}, {"site": "Se", "mean": -0.12, "tensor": [[-0.13, 0, 0], [0, -0.13, 0], [0, 0, -0.08]]}, {"site": "S", "mean": 0.22, "tensor": [[0.23, 0, 0], [0, 0.23, 0], [0, 0, 0.2]]}], "infrared_active_frequencies_cm-1": [24, 45, 279, 338, 376, 427], "permittivity_that_each_adds": [0.0, 0.0, 0.01, 0.01, 0.0, 0.0], "other_optical_frequencies_cm-1": [134, 229, 285, 419], "highest_polar_longitudinal_frequency_cm-1": 428}, "structure": {"cell": {"a": 3.238, "c": 12.707}, "sites": [["V", "1a", 0, 0, 0], ["W", "1d", "1/3", "2/3", 0.5], ["Se", "2h", "1/3", "2/3", 0.1265], ["S", "2g", 0, 0, 0.3788]], "relaxed_in": "r²SCAN+rVV10", "starting_structure": "a calculated one, made by putting other elements into a structure from the Materials Project or the Crystallography Open Database and relaxing it with the learned potential PET-OMat"}, "ground_state": {"method": "r²SCAN+rVV10", "program": "dft", "energy_above_hull_meV_per_atom": 21, "magnetic_order": "ferromagnetic", "kind_of_order_is_decided_in_this_method": false}, "notes_on_the_results": {"notes": ["In r²SCAN+rVV10 the gap is under 0.3 eV, so the crystal was relaxed again in r²SCAN+U+rVV10, with a U of 1 eV on V and 3 eV on W. These results are for that crystal, and the structure that is given is the one from which it began. The new cell is 0.4% larger, and its gap on the k-mesh is 0.44 eV.", "The lowest optical vibration's kinetic energy is 41% Se, 34% W, 13% V and 12% S, and the highest one's 75% S and 25% W.", "Where the gap without exact exchange is narrow or closed, as it is here, HSE06's electronic permittivity can be far off.", "For comparison, the crystal was relaxed again and calculated wholly in PBEsol, with a U of 2.4 eV on V and 6.2 eV on W, without dispersion forces. Against the new cell's, its volume there is 0.8% smaller. Its gap on the k-mesh is then 0.60 eV. That gives a mean electronic permittivity of 17.28 and a static one of 17.3, with the lowest vibration at 20 cm⁻¹. That relaxation, and any run in PBEsol with phonons or Berry phases, count in this record's times, but not in its values.", "The remaining notes are on the crystal's structure and ground state.", "The magnetic order is undecided, since the lowest states are too close to rank with confidence.", "The V ions lie on a symmetry axis and, by a rough count from the net moment, may have their d level partly filled, and no run started from a Jahn–Teller distortion that alternates from ion to ion. So r²SCAN+rVV10 could have missed a gap that needs such a distortion, or an order of the orbitals or charges.", "Calculated moments can open a gap as narrow as this crystal's in one that is really a metal, as r²SCAN's do in TaSe₂, though a real gap may also be wider."]}, "run_times": {"this_property": ["r²SCAN+U+rVV10 single point, 6 runs (6 atoms, spin-polarised): from 5 s (98 k-points) to 16 s (576 k-points) on 4 vCPUs, summing to 52 s.", "r²SCAN+U+rVV10 relaxation, 2 runs (6 atoms, spin-polarised): 19 s (243 k-points, 7 steps) and 37 s (432 k-points, 4 steps) on 4 vCPUs (AMD EPYC).", "r²SCAN+U+rVV10 search for the lowest filling of the orbitals (6 atoms, 50 k-points, spin-polarised, light settings): 7 s on 4 vCPUs (AMD EPYC).", "r²SCAN+U+rVV10 single point with band energies, 2 runs (6 atoms, 432 k-points, spin-polarised): 15 s (bands at 14 k-points) and 49 s (bands at 125 k-points) on 4 vCPUs.", "r²SCAN+U+rVV10 finite-difference Γ-point phonons with their ground state (6 atoms, 432 k-points, spin-polarised): 17 min on 4 vCPUs (Intel Xeon Platinum 8488C).", "r²SCAN+U+rVV10 single point with Berry-phase polarisation, 9 runs (6 atoms, 432 k-points, spin-polarised): 44 s to 10 min each on 4 vCPUs, summing to 28 min.", "HSE06 single point (6 atoms, 98 k-points, spin-polarised): 1.8 min on 16 vCPUs (AMD EPYC).", "HSE06 DFPT permittivity and Born charges with their ground state (6 atoms, 98 k-points, 576-point k-mesh for the field's response in a reduced basis, 2,904-point k-mesh for the sum of the electric susceptibility, 16-point k-mesh for the exact exchange in that response, spin-polarised): 13 min on 32 vCPUs (AMD EPYC).", "PBEsol+U single point, 2 runs (6 atoms, spin-polarised): 13 s (98 k-points) and 13 s (576 k-points) on 4 vCPUs (Intel Xeon).", "PBEsol+U relaxation, 2 runs (6 atoms, spin-polarised): 12 s (243 k-points, 7 steps) and 20 s (432 k-points, 3 steps) on 4 vCPUs.", "PBEsol+U single point with band energies, 2 runs (6 atoms, 432 k-points, spin-polarised): 17 s (bands at 22 k-points) and 22 s (bands at 124 k-points) on 4 vCPUs.", "PBEsol+U DFPT Γ-point phonons, permittivity and Born charges with their ground state (6 atoms, 300 k-points, 784-point k-mesh for the field's response in a reduced basis, 1,296-point k-mesh for the sum of the electric susceptibility, spin-polarised): 17 min on 4 vCPUs (Intel Xeon Platinum 8488C).", "Together these used 12 vCPU-hours."]}}